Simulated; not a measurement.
{"formula": "Bi12SiO20", "space_group": "I23", "property": "a first look at the mean thermal expansion and, from orthorhombic up, each axis's", "method": {"name": "quasi-harmonic phonons in a learned potential, starting from the crystal as relaxed in r²SCAN", "program": "the learned potential PET-MAD", "settings": {"potential": "PET-MAD"}, "run_in": "PET-MAD", "by_quantity": ["bulk modulus: PET-MAD, Reuss's bound at 300 K, on a structure that the potential relaxed and DFT didn't", "Grüneisen parameter, linear thermal expansion: PET-MAD, quasi-harmonic to first order, on a structure that the potential relaxed and DFT didn't, at 300 K", "heat capacity: PET-MAD, quasi-harmonic to first order, at constant pressure, on a structure that the potential relaxed and DFT didn't, at 300 K"], "in_general": "The potential, not DFT, relaxes the crystal, whose phonons are calculated with it pulled and pushed. Grüneisen's relation gives the expansion, at the volume of 0 K. A potential's phonons can change erratically with strain. Which axis expands most is often wrong. The potential gives the forces and stresses. Our own scripts relax the crystal and take its compliance and force constants by finite differences, phonopy interpolates those, and the scripts sum over the modes.", "caveats": ["This first-order formula was chosen here over the full quasi-harmonic one because it matched measured expansions better, and this crystal may have been among those compared."]}, "structure": {"cell": {"a": 10.147}, "sites": [["Bi", "24f", 0.0162, 0.1759, 0.3178], ["Si", "2a", 0, 0, 0], ["O", "8c", 0.1972, 0.1972, 0.1972], ["O", "8c", 0.4061, 0.4061, 0.4061], ["O", "24f", 0.0136, 0.3667, 0.7503]], "relaxed_in": "r²SCAN", "starting_structure": "a measured one from the Crystallography Open Database"}, "values": {"mean_linear_thermal_expansion_at_300_K_by_a_learned_potential_in_10⁻⁶/K": 18.3, "mean_linear_thermal_expansion_from_300_to_1000_K_by_a_learned_potential_in_10⁻⁶/K": null, "mean_Grüneisen_parameter_at_300_K_by_a_learned_potential": 1.52, "thermal_pressure_coefficient_at_300_K_by_a_learned_potential_in_MPa/K": 3.29, "Reuss_bulk_modulus_at_300_K_by_a_learned_potential_in_GPa": "56.6 (and 61.6 at 0 K without vibrations)", "heat_capacity_at_constant_pressure_at_300_K_by_a_learned_potential_in_J/(K·mol_of_atoms)": 21.3, "thermal_expansion_along_a_at_300_K_by_a_learned_potential_in_10⁻⁶/K": 18.3, "thermal_expansion_along_b_at_300_K_by_a_learned_potential_in_10⁻⁶/K": 18.3, "thermal_expansion_along_c_at_300_K_by_a_learned_potential_in_10⁻⁶/K": 18.3}, "notes_on_the_results": {"notes": ["Thermal expansion, quasi-harmonic to first order, in the learned potential PET-MAD, which learned r²SCAN. The potential itself relaxed the crystal, to 15.83 Å³ per atom, and every value here is for that structure, which DFT didn't relax. The phonons are on a dense mesh, with the crystal pulled and pushed a little. It leaves out electrons, spins, defects, melting and other changes of phase, and any anharmonicity beyond the modes' shift with strain.", "At 300 K the mean linear coefficient is 18.3 × 10⁻⁶/K. The mean coefficient is 14.1 at 100 K, 17.1 at 200 K, 18.8 at 400 K, 19.1 at 500 K and 19.3 at 700 K. By 1000 K its mean length has changed by over 1.7%, beyond which this first-order theory isn't trusted. At face value, and if the crystal stays solid, it gives an average of 19.2 from 300 to 1000 K, which isn't counted as a result. The modes and the stiffness are kept as at 0 K, so a real crystal's coefficient usually rises further when hot.", "At 300 K the coefficient is the mean Grüneisen parameter, 1.52, times the heat capacity, 2.16 J/(K cm³), over three times the bulk modulus, 60.0 GPa by Reuss's bound, all at the volume that zero-point motion gives at 0 K. The first two multiply to the thermal pressure coefficient, by which the pressure rises at fixed volume: 3.29 MPa/K.", "The lowest third of the modes, at 78 cm⁻¹ on average and with 88% of their kinetic energy on Bi, have a Grüneisen parameter of 2.46, and add 11.7 × 10⁻⁶/K to the mean coefficient. For the middle third (229 cm⁻¹, 80% on O) those are 1.19 and 5.1, and for the highest (524 cm⁻¹, 91% on O) 0.48 and 1.4.", "Zero-point motion changes the static crystal's volume by +0.62%, and warming to 300 K by a further +1.29%. That takes the bulk modulus from the static crystal's 61.6 GPa to 56.6. The heat capacity at 300 K is 20.7 J/(K·mol of atoms) at constant volume, and 21.3 at constant pressure."]}, "run_times": {"this_calculation": ["The learned potential PET-MAD, relaxation (33 atoms): 13 s on 4 vCPUs (AMD EPYC).", "The learned potential PET-MAD, relaxation, and quasi-harmonic phonons in supercells (33-atom unit cell): 1.7 min on 16 vCPUs (Intel Xeon).", "Together these used 28 vCPU-minutes."]}}